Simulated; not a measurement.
{"material": "amorphous Fe₇₆B₁₄Nb₁₀", "nominal_atomic_percent": {"B": 14.0, "Fe": 76.0, "Nb": 10.0}, "how_its_cells_were_made": "The learned potential PET-OMat-S 1.0 cooled 4 melts of about 100 atoms (starting temperature 2800 to 3400 K) at 76 to 94 K/ps, with its pressure corrected to DFT's, to 45% of their starting temperature, and then to 300 K in a few ps. VASP, in r²SCAN at one k-point, with collinear spin from a ferromagnetic start, then relaxed each glass's atoms and volume at 0 K. So fast a quench leaves more disorder than a real glass has, and the composition may really crystallise or unmix.", "cell": "Number 2 of 4. One cell's values scatter about the glass's.", "atoms_in_the_cell": {"B": 14, "Fe": 76, "Nb": 10}, "structure": {"method": "A learned potential's quench, relaxed in r²SCAN by VASP.", "cubic_cell_side_angstrom": 10.521, "positions_angstrom": {"B": [[0.96, 6.79, 4.64], [1.07, 8.27, 5.61], [8.68, 3.26, 0.38], [3.82, 5.77, 3.81], [0.68, 2.69, 8.36], [0.02, 5.14, 0.43], [7.93, 1.1, 5.31], [8.58, 7.41, 9.4], [0.18, 10.16, 2.64], [3.91, 0.04, 7.01], [1.23, 4.37, 1.35], [9.43, 1.64, 0.52], [4.47, 4.02, 0.58], [8.21, 4.12, 3.59]], "Fe": [[0.51, 4.81, 8.78], [2.05, 5.0, 4.83], [4.54, 1.09, 2.77], [9.66, 7.41, 5.27], [0.85, 8.57, 1.07], [10.49, 9.13, 7.2], [7.19, 8.87, 10.34], [8.97, 2.8, 8.8], [4.05, 5.96, 10.48], [0.46, 7.35, 9.1], [0.32, 3.04, 0.01], [3.58, 10.13, 9.0], [6.37, 2.21, 8.44], [7.26, 8.34, 7.93], [7.89, 2.59, 6.6], [7.15, 7.2, 5.28], [5.07, 7.86, 1.1], [10.12, 5.05, 4.6], [5.49, 3.45, 6.37], [2.91, 8.09, 10.14], [10.33, 3.84, 6.67], [2.65, 3.9, 9.91], [7.49, 4.95, 1.65], [3.1, 7.31, 2.2], [5.19, 9.99, 0.38], [3.03, 4.86, 2.1], [1.32, 9.67, 9.35], [0.73, 0.53, 0.76], [0.76, 6.2, 2.65], [1.05, 6.29, 6.74], [7.94, 4.75, 5.68], [6.67, 3.63, 10.41], [8.02, 2.42, 2.13], [4.74, 7.6, 8.59], [5.24, 5.63, 1.94], [6.17, 6.2, 7.16], [9.99, 1.33, 6.68], [4.77, 4.37, 8.7], [9.58, 8.49, 3.16], [1.46, 8.71, 3.42], [4.01, 1.15, 5.22], [9.45, 9.28, 9.59], [2.45, 9.83, 5.5], [2.46, 8.31, 7.45], [2.07, 0.7, 3.42], [6.2, 10.29, 4.26], [10.28, 0.9, 9.06], [1.53, 2.22, 5.32], [5.17, 7.38, 3.87], [2.92, 10.1, 1.12], [4.0, 1.96, 7.78], [3.97, 9.41, 3.43], [2.35, 3.78, 7.24], [8.38, 6.3, 3.44], [2.16, 1.54, 9.57], [0.15, 10.35, 4.84], [2.88, 7.45, 4.83], [1.14, 3.51, 3.32], [8.11, 0.3, 7.96], [6.67, 0.5, 1.95], [10.37, 1.69, 2.58], [6.56, 2.32, 4.23], [2.66, 6.07, 8.55], [8.89, 5.08, 9.85], [6.08, 0.83, 6.43], [9.0, 10.2, 1.3], [7.3, 4.39, 8.09], [9.69, 4.27, 2.14], [8.59, 0.31, 3.56], [3.74, 3.35, 4.15], [1.69, 6.23, 0.36], [7.57, 1.04, 10.26], [9.31, 2.6, 4.54], [5.49, 3.16, 2.15], [5.82, 10.27, 8.53], [1.8, 0.69, 7.32]], "Nb": [[6.05, 4.94, 4.19], [8.21, 9.4, 5.77], [2.61, 2.42, 1.57], [9.29, 7.08, 1.0], [3.98, 5.77, 6.27], [4.72, 1.81, 10.36], [6.62, 6.32, 9.98], [5.02, 8.8, 6.11], [8.93, 6.31, 7.46], [7.1, 8.47, 2.54]]}}, "density": {"method": "The volume that VASP's r²SCAN gave after the learned potential's quench.", "known_error": "Against 31 measured amorphous metals it was 3% high on average, and its root-mean-square error in a change was 9%.", "g_per_cm3": 7.59}}